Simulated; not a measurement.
{"defect": "a vacancy of Ga", "passivant": "H", "place": "3.2 Å into the Al₀.₂₅Ga₀.₇₅N from interface 1, the metal face, (0001), of Al₀.₂₅Ga₀.₇₅N under Si₃N₄", "stack": "Si₃N₄ on the polar faces of Al₀.₂₅Ga₀.₇₅N", "series": ["H at one Ga vacancy (at Ga120, a vacancy of Ga) in a stack of Si₃N₄ on the polar faces of Al₀.₂₅Ga₀.₇₅N, by the number of passivating atoms", "H, at the vacancy that Ga120 leaves in a stack of Si₃N₄ on the polar faces of Al₀.₂₅Ga₀.₇₅N, and in stacks of the same bonding, by the channel's share of Al"], "model": "The clean cell has 292 atoms and is 11.5 × 11.5 Å in the plane. It repeats 12 Å of Al₀.₂₅Ga₀.₇₅N and 11 Å of amorphous Si₃N₄, with no vacuum. In the plane the Al₀.₂₅Ga₀.₇₅N has r²SCAN's lattice constant of GaN (a = 3.184 Å). About a quarter of each plane's cations are Al, at random, but its band edges are an ordered alloy's. The film is one small network of about 3.0 g/cm³, which stands in for the glass. 10% of its atoms are H, which its band edges and permittivity leave out. Interface 1 has ten Ga–N and three Al–N bonds to the film. Interface 2 has seven N–Si bonds to the film, with three threefold N atoms left unbonded to it. Both faces' bonding was chosen by counting electrons, to fill every bond and to offset the crystal's polarisation. In r²SCAN the highest filled level, which lies mostly on N in the film, is 0.5 eV over the channel's valence edge. The cell has one twofold N atom, five fourfold N atoms and one fivefold Si atom. The cell has the bonds of a model of Si₃N₄ on the polar faces of GaN. That is one of 48 networks that were annealed by switching bonds under a model of springs, with 21 H atoms on chosen sorts of site. The learned potential PET-MAD relaxed the lowest, and r²SCAN chose among eight for a low energy, a clean gap, a small field in the channel and a usual density. The cell was aged until 47 anneals and pushes with PET-MAD proposed nothing that r²SCAN put 0.01 eV lower. r²SCAN then relaxed its atoms and its period. A real interface has many local structures, and this is only one.", "method": "Plane-wave PAW DFT in our DFT code, with waves that fade out about a cutoff of 510 eV and end at 561, the one k-point (¼, ¼, ¼) and 0.01 eV of Gaussian smearing. The meta-GGA r²SCAN and the screened hybrid HSE06 each relaxed all the atoms, at a fixed lattice. The learned potential PET-MAD, which knows no charge, relaxed 86 starts of the bare defect and 46 with the passivant, and proposed their forms. Rough neutral single points, and then the relaxed states' orbitals, suggested which charges could be stable with the Fermi level between about 0.0 and 4.0 eV on HSE06's scale below. No charge past ±4 was tried, nor past ±2 in a cell that differs from the clean one only by an O atom or an added H. r²SCAN relaxed the likeliest forms, and any that were built by rule, with the charge +4, +3, +2, +1, 0, −1, −2 or −3 when bare and +4, +3, +2, +1, 0, −1 or −2 with the passivant. In each charge that the bare defect or the passivated one held, it also relaxed any new form among the lowest two that another learned potential found from those forms and 32 or more distortions. For the bare and the passivated defect that search had two rounds, whose starts and forms are counted together, repeats included. The second had more and other distortions, and handed up to twice as many forms to r²SCAN. HSE06 relaxed the lowest of them, and further starts. Each charge's lowest state was then solved again with a free spin and a search for lower electronic states. A charge counts only if it stays at the defect, and its periodic images are removed by this study's own solution of Komsa and Pasquarello's model for layered dielectrics. The single points are only of the charges that HSE06 holds. So small a cell can't show a shallow level. A layer's band edges are calculated apart, in the same functional on a k-mesh, and lined up by the potential at its inner atoms. They are the bulk material's, and lack a thin layer's confinement, though a monolayer's are those of the lone sheet. A crystal's have r²SCAN's shift from spin–orbit coupling, which nothing else has, and a glass's lie in the tails of its bands. No energy has vibrations or temperature.", "known_errors": "Against 10 measured activation energies of H₂'s reaction with dangling bonds and of the H's loss, with zero-point terms, HSE06 was 0.35 eV off on average (16% of their size). That missed our marks, but beat predicting no change between like cases. The others' mean misses were: HISS 0.36 eV (17%), r²SCAN 0.39 eV (18%). At the Si and Ge of a channel, its barriers counted from H₂ in the gas were on average 0.33 eV too low (21%), and its energies to free an H atom 0.48 eV too high (18%). Some of the measured barriers count from H₂ dissolved in the oxide, which could move that first error by 0.1 eV (6%) either way. Those are all in Si, SiGe, SiC or SiO₂, and no other material's, passivant's or step's energy was checked. r²SCAN's anharmonic X–H stretches were on average 2.6% from 12 measured ones, some of them on free surfaces. That failed our check, as it did no better between like cases than predicting no change. Against 10 measured levels of dangling bonds at Si and SiC under SiO₂, HSE06 was 0.58 eV off on average (28% of the gap). That failed our check, as it did no better between like cases than predicting no change. On Si its +1/0 levels were on average 0.31 eV too low (28%), and its 0/−1 levels 0.13 eV too high (12%). On SiC those of a C adatom over a second-layer C, which may not be the measured centre, were 2.01 eV too high (62%). On the hollow site, which was tried afterwards, its +1/0 level was 0.43 eV too low (13%), and its 0/−1 level 0.92 eV too high (28%). Against 46 measured levels of main-group defects in bulk crystals, placed in the middle of such stacks' channels, HSE06 gave a value for 43, and was 0.13 eV off on average (7% of the gap). That missed our marks, but beat predicting no change between like cases. Against 24 measured levels of transition metals placed likewise, HSE06 was 0.18 eV off on average (13% of the gap). That passed our check. Against 9 measured levels in insulators, which are less surely assigned, HSE06 gave a value for 7, and was 0.54 eV off on average (8% of the insulator's calculated gap), mostly too low. That missed our marks, but beat predicting no change between like cases. Against 36 measured valence offsets at insulators, HSE06 was 0.73 eV off on average (36% of their size), mostly too low. That missed our marks, but beat predicting no change between like cases. HSE06's isotropic hyperfine couplings were a median of 22% from 9 measured ones. That missed our marks, but beat predicting no change between like cases. This stack's HSE06 barrier for holes from Al₀.₂₅Ga₀.₇₅N into amorphous Si₃N₄, at its (0001) face, is 0.83 eV (19% of the latter layer's calculated gap) under one laboratory's measurement. This stack's HSE06 barrier for electrons from Al₀.₂₅Ga₀.₇₅N into amorphous Si₃N₄, at its (0001) face, is 0.70 eV (94%) over one laboratory's measurement. At the nitride's K centre (a dangling bond on Si with three N behind it), HSE06 had the neutral's spin on that Si, as measured, at 6 of 6 sites, and the measured negative U at 2 of 6 sites (with no value at 1). The mean of its two levels was 1.22 eV too low (27% of the gap). This is no independent check. A 4×4 k-mesh moved r²SCAN's formation energies of seven defects by up to 0.03 eV (about 1%) in a stack on Si that is 12 Å wide, and a Si vacancy's by 0.18 eV (about 5%) in one of 11 Å. The search for forms had one round unless the method says two, and it can miss a lower one, above all in a glass. After one round, a harder search put some charge over 0.1 eV lower in r²SCAN in 18 of 70 random defects, by 0.55 eV on average (19% of those formation energies) and up to 1.3. After two, a third round did so in 8 of 50 others, by 0.47 eV on average (23% of those formation energies) and up to 1.0. A state with fewer than two unpaired electrons had our DFT code's light search for lower electronic states, and its standard one lowered none of 180 such states. In 139 defects, VASP's r²SCAN levels on the same structures differed by 0.02 eV on average (0.8% of the first layer's HSE06 gap). In 73 cases drawn at random, a wider search from another seed found a passivated form over 0.1 eV lower in r²SCAN for 21, by up to 3.44 eV (74% of its binding energy). In 69 cases, VASP's r²SCAN binding energy on the same structures differed by 0.03 eV on average (0.5%).", "notes": ["The lone interstitial: In HSE06's charge +1 it brings the new bonds N5–Al50 and N65–H293. In HSE06's charge −1 it brings the new bonds Al50–H293, Al51–H293 and Al56–H293.", "In HSE06 the valence band of amorphous Si₃N₄ reaches into the gap of Al₀.₂₅Ga₀.₇₅N, to 0.78 eV, so a level or a Fermi level under that lies in that band.", "Bare: In HSE06's charge +4, +3 and +2 a neighbouring N has moved into the vacant site and left its own, which makes another defect. So a level between such a charge and another joins two different defects.", "Bare: In HSE06 these atoms have left their sites in the clean stack, by up to 2.9 Å: in charge +2, N104. The energies and levels of such a charge include that rearrangement.", "Bare: In charge +1 the atoms ended in different forms in HSE06 and r²SCAN, so part of their difference is one of structure.", "Bare: HSE06's charge +1 has opposed spins, and is a broken-symmetry state.", "With the passivant: In HSE06's charge +4, +3 and +2 a neighbouring N has moved into the vacant site and left its own, which makes another defect. So a level between such a charge and another joins two different defects.", "With the passivant: In HSE06 these atoms have left their sites in the clean stack, by up to 3.0 Å: in charge +4, +3 and +2, N104. The energies and levels of such a charge include that rearrangement.", "With the passivant: In charge +1 the atoms ended in different forms in HSE06 and r²SCAN, so part of their difference is one of structure.", "With the passivant: HSE06's charge +1 has opposed spins, and is a broken-symmetry state."], "conventions": "Edges, levels and orbitals count from each functional's own valence edge of Al₀.₂₅Ga₀.₇₅N, where that layer comes nearest to the bare defect, though a lone interstitial inside that layer counts from the edge at its own place. A built-in field makes that edge vary with depth, which moves any energy that changes the charge. A binding energy is what it takes to remove the passivant, and a reaction energy is negative where passivation gives energy off. An energy at an edge or at mid-gap has the Fermi level there in Al₀.₂₅Ga₀.₇₅N, and each defect in its lowest held charge. Atoms keep their numbers in the clean stack, added ones follow those, and z runs across the layers. Each near atom is at its periodic image nearest the defect, so a bond may cross the cell's edge. An IAO charge is an atom's charge in our DFT code's intrinsic atomic orbitals.", "band_edges_eV": {"HSE06": {"Al₀.₂₅Ga₀.₇₅N": {"valence": 0.0, "conduction": 3.72}, "amorphous Si₃N₄": {"valence": 0.78, "conduction": 5.23}}, "HISS": {"Al₀.₂₅Ga₀.₇₅N": {"valence": 0.0, "conduction": 4.6}, "amorphous Si₃N₄": {"valence": 0.71, "conduction": 5.98}}, "TASK": {"Al₀.₂₅Ga₀.₇₅N": {"valence": 0.0, "conduction": 3.68}, "amorphous Si₃N₄": {"valence": 0.88, "conduction": 5.39}}, "r²SCAN": {"Al₀.₂₅Ga₀.₇₅N": {"valence": 0.0, "conduction": 2.9}, "amorphous Si₃N₄": {"valence": 0.84, "conduction": 4.39}}, "G₀W₀ from HSE06, in the bulk crystal, on HSE06's scale, with no like correction to the defect's levels": {"known_error": "G₀W₀'s edges aren't shown to be better than the hybrids'. It has no vertex terms or vibrations, its gap of Si is 1.41 eV, or 26% over the 1.12 measured at room temperature, and a start from r²SCAN made seven crystals' gaps 6 to 15% narrower.", "Al₀.₂₅Ga₀.₇₅N": {"valence": -0.83, "conduction": 3.66}}}, "binding_energy_eV": {"against a free H atom": {"with both in charge +4": {"HSE06": 4.65, "HISS": 4.7}, "with both in charge +3": {"HSE06": 4.01, "HISS": 4.07, "r²SCAN": 4.06}, "with both in charge +2": {"HSE06": 4.56, "HISS": 4.65, "r²SCAN": 4.5}, "with both in charge +1": {"HSE06": 4.81, "HISS": 4.81, "r²SCAN": 3.72}, "with both in charge 0": {"HSE06": 4.89, "HISS": 4.94, "r²SCAN": 4.76}, "with both in charge −1": {"HSE06": 5.03, "HISS": 5.03, "r²SCAN": 4.89}, "with both in charge −2": {"HSE06": 5.03, "HISS": 5.05, "r²SCAN": 4.92}, "at the valence edge": {"HSE06": 4.65, "HISS": 4.7, "r²SCAN": 4.24}, "at mid-gap": {"HSE06": 5.03, "HISS": 5.03, "r²SCAN": 4.92}, "at the conduction edge": {"HSE06": 3.68, "HISS": 3.32, "r²SCAN": 3.92}}, "against interstitial H, as found at one place 5.8 Å into the Al₀.₂₅Ga₀.₇₅N": {"at the valence edge, where HSE06 gives that the charge +1": {"HSE06": 0.63, "r²SCAN": 0.81}, "at mid-gap, where HSE06 gives that the charge +1": {"HSE06": 2.87, "r²SCAN": 2.93}, "at the conduction edge, where HSE06 gives that the charge −1": {"HSE06": 2.44, "r²SCAN": 2.86}}}, "reaction_energy_at_mid-gap_eV": {"exchanging atoms with H₂ molecules": {"HSE06": -2.77, "HISS": -2.77, "r²SCAN": -2.59}}, "effect on the gap of Al₀.₂₅Ga₀.₇₅N": {"bare, it has a deep level in the gap, though the search didn't reach charge +5, which may be lower; with the passivant, it has a deep level in the gap": ["HSE06", "HISS", "TASK", "r²SCAN"]}, "lowest_held_charges_as_the_Fermi_level_rises_through_that_gap": {"bare": {"HSE06": ["+4", "+3", "0", "−1", "−2", "−3"], "HISS": ["+4", "+3", "+1", "0", "−1", "−2", "−3"], "TASK": ["+3", "+1", "0", "−1", "−2", "−3"], "r²SCAN": ["+3", "0", "−1", "−2", "−3"]}, "passivated": {"HSE06": ["+4", "+1", "0", "−1", "−2"], "HISS": ["+4", "+1", "0", "−1", "−2"], "TASK": ["+1", "0", "−1", "−2"], "r²SCAN": ["+4", "0", "−1", "−2"]}}, "charge_transition_levels_eV": {"bare": {"+4/+3": {"HSE06": 0.16, "HISS": 0.61, "TASK": -0.23}, "+3/+2, which are never the lowest together in HSE06": {"HSE06": 1.14, "HISS": 1.6, "TASK": 0.63, "r²SCAN": 0.51}, "+3/0": {"HSE06": 0.99, "HISS": 1.21, "TASK": 0.24, "r²SCAN": 0.25}, "+2/+1, which are never the lowest together in HSE06": {"HSE06": 0.89, "HISS": 0.56, "TASK": -0.21, "r²SCAN": 0.41}, "+1/0, which are never the lowest together in HSE06": {"HSE06": 0.92, "HISS": 1.48, "TASK": 0.29, "r²SCAN": -0.17}, "0/−1": {"HSE06": 1.61, "HISS": 2.07, "TASK": 1.09, "r²SCAN": 1.12}, "−1/−2": {"HSE06": 1.92, "HISS": 2.43, "TASK": 1.41, "r²SCAN": 1.44}, "−2/−3": {"HSE06": 2.37, "HISS": 2.87, "TASK": 1.89, "r²SCAN": 1.9}}, "passivated": {"+4/+3, which are never the lowest together in HSE06": {"HSE06": 0.81, "HISS": 1.24, "TASK": 0.3, "r²SCAN": 0.19}, "+4/+1": {"HSE06": 0.68, "HISS": 0.89, "TASK": -0.09, "r²SCAN": 0.48}, "+4/0": {"HSE06": 0.72, "HISS": 1.0, "TASK": 0.0, "r²SCAN": 0.06}, "+3/+2, which are never the lowest together in HSE06": {"HSE06": 0.59, "HISS": 1.02, "TASK": 0.03, "r²SCAN": 0.07}, "+2/+1, which are never the lowest together in HSE06": {"HSE06": 0.64, "HISS": 0.4, "TASK": -0.6, "r²SCAN": 1.19}, "+1/0": {"HSE06": 0.84, "HISS": 1.35, "TASK": 0.28, "r²SCAN": -1.2}, "0/−1": {"HSE06": 1.46, "HISS": 1.98, "TASK": 0.94, "r²SCAN": 0.99}, "−1/−2": {"HSE06": 1.93, "HISS": 2.41, "TASK": 1.42, "r²SCAN": 1.41}}}, "agreement_of_the_functionals": {"spread_of_the_binding_energy_at_mid-gap": "0.11 eV, or 2% of HSE06's binding energy", "all_give_the_reaction_with_the_elements_one_sign": true}, "bare_at_mid-gap_in_HSE06": [{"charge": "−1", "net_spin_moment_mu_B": 2, "atoms": [{"atom": "N105", "bonds_angstrom": {"Ga90": 1.923, "Ga119": 1.924, "Ga114": 1.924}, "bond_angles_degrees": [114.7, 115.9, 116.9], "iao_charge": -0.58, "iao_charge_in_the_clean_stack": -0.85}, {"atom": "N97", "bonds_angstrom": {"Al106": 1.891, "Ga111": 1.935, "Ga82": 1.946}, "bond_angles_degrees": [113.4, 117.6, 119.1], "iao_charge": -0.63, "iao_charge_in_the_clean_stack": -0.9}, {"atom": "N104", "bonds_angstrom": {"Ga89": 1.847, "Ga118": 1.865, "Ga108": 1.866}, "bond_angles_degrees": [110.1, 111.0, 114.2], "iao_charge": -0.91, "iao_charge_in_the_clean_stack": -0.85}, {"atom": "N135", "bonds_angstrom": {"Ga150": 1.857, "Ga142": 1.876, "Ga149": 1.886}, "bond_angles_degrees": [112.8, 115.6, 126.1], "iao_charge": -0.89, "iao_charge_in_the_clean_stack": -0.83}], "distances_across_the_defect_angstrom": {"N105–N104": 3.46, "N97–N104": 3.53, "N105–N97": 3.64, "N97–N135": 3.69, "N105–N135": 3.69, "N104–N135": 3.75}, "largest_move_of_a_host_atom_angstrom": {"within 5 Å": 0.3, "beyond": 0.07}, "hirshfeld_spins": {"N97": 0.74, "N105": 0.74}, "hyperfine_couplings_MHz": [{"atom": "N105", "isotope": "N-14", "isotropic": 18.6, "principal_values": [-0.6, -0.5, 57.0]}, {"atom": "N97", "isotope": "N-14", "isotropic": 16.8, "principal_values": [-2.7, -2.3, 55.3]}, {"atom": "N104", "isotope": "N-14", "isotropic": 5.4, "principal_values": [3.4, 3.7, 9.0]}, {"atom": "N100", "isotope": "N-14", "isotropic": 2.5, "principal_values": [1.3, 1.3, 4.8]}], "localised_orbitals": [{"eV": 0.72, "spin": "up", "filling": 1.0, "share_on_the_near_atoms": 0.38, "largest_shares": {"N104": 0.3, "N261": 0.12, "N281": 0.05, "N253": 0.05}}, {"eV": 0.78, "spin": "down", "filling": 1.0, "share_on_the_near_atoms": 0.45, "largest_shares": {"N104": 0.27, "N253": 0.13, "N243": 0.06, "N135": 0.06}}, {"eV": 0.94, "spin": "up", "filling": 1.0, "share_on_the_near_atoms": 0.57, "largest_shares": {"N135": 0.44, "N253": 0.18}}, {"eV": 1.12, "spin": "down", "filling": 1.0, "share_on_the_near_atoms": 0.72, "largest_shares": {"N135": 0.41, "N104": 0.22, "N253": 0.09}}, {"eV": 2.35, "spin": "down", "filling": 0.0, "share_on_the_near_atoms": 0.84, "largest_shares": {"N97": 0.34, "N105": 0.3, "N104": 0.06}}, {"eV": 2.66, "spin": "down", "filling": 0.0, "share_on_the_near_atoms": 0.83, "largest_shares": {"N105": 0.38, "N97": 0.35}}], "included_correction_for_periodic_images_eV": 0.1}], "passivated_in_HSE06": [{"charge": "+4", "net_spin_moment_mu_B": 0, "atoms": [{"atom": "H293", "bonds_angstrom": {"N97": 1.016}, "iao_charge": 0.28}, {"atom": "N105", "bonds_angstrom": {"N135": 1.399, "Ga114": 2.025, "Ga119": 2.031, "Ga90": 2.132}, "bond_angles_degrees": [98.0, 102.3, 102.8, 110.4, 120.8, 121.0], "iao_charge": -0.53, "iao_charge_in_the_clean_stack": -0.85}, {"atom": "N97", "bonds_angstrom": {"H293": 1.016, "Al106": 1.893, "Ga111": 1.93, "Ga82": 1.975}, "bond_angles_degrees": [103.8, 104.1, 109.4, 110.8, 113.6, 114.2], "iao_charge": -0.88, "iao_charge_in_the_clean_stack": -0.9}, {"atom": "N104", "bonds_angstrom": {"N135": 1.252, "Ga149": 2.086, "Ga150": 2.111}, "bond_angles_degrees": [113.1, 115.7, 119.8], "iao_charge": -0.32, "iao_charge_in_the_clean_stack": -0.85}, {"atom": "N135", "bonds_angstrom": {"N104": 1.252, "N105": 1.399}, "bond_angles_degrees": [121.9], "iao_charge": 0.04, "iao_charge_in_the_clean_stack": -0.83}, {"atom": "Ga89", "bonds_angstrom": {"N75": 1.866, "N73": 1.872, "N63": 1.875}, "bond_angles_degrees": [118.1, 119.9, 120.2], "iao_charge": 0.88, "iao_charge_in_the_clean_stack": 0.85}, {"atom": "Ga108", "bonds_angstrom": {"N96": 1.853, "N123": 1.862, "N103": 1.87}, "bond_angles_degrees": [115.0, 116.7, 122.2], "iao_charge": 0.9, "iao_charge_in_the_clean_stack": 0.85}, {"atom": "Ga118", "bonds_angstrom": {"N133": 1.844, "N102": 1.858, "N101": 1.867}, "bond_angles_degrees": [113.7, 115.2, 122.6], "iao_charge": 0.9, "iao_charge_in_the_clean_stack": 0.85}], "distances_across_the_defect_angstrom": {"N104–N135": 1.25, "N105–N135": 1.4, "N105–N104": 2.32, "N97–N135": 2.87, "N105–N97": 3.32, "N97–N104": 3.38}, "new_bonds_angstrom": {"N97–H293": 1.02, "N104–N135": 1.25, "N104–Ga149": 2.09, "N104–Ga150": 2.11, "N105–N135": 1.4}, "broken_bonds_angstrom": {"Ga89–N104": 4.96, "N104–Ga108": 4.18, "N104–Ga118": 3.58, "N135–Ga142": 4.11, "N135–Ga149": 2.82, "N135–Ga150": 2.94}, "largest_move_of_a_host_atom_angstrom": {"within 5 Å": 2.85, "beyond": 0.21}, "localised_orbitals": [{"eV": 1.64, "spin": "both", "filling": 0.0, "share_on_the_near_atoms": 0.52, "largest_shares": {"N135": 0.16, "N104": 0.13, "Ga118": 0.13, "Ga108": 0.09}}, {"eV": 1.96, "spin": "both", "filling": 0.0, "share_on_the_near_atoms": 0.62, "largest_shares": {"N135": 0.18, "N104": 0.15, "Ga108": 0.1, "Ga89": 0.07}}], "included_correction_for_periodic_images_eV": 1.61}, {"charge": "+3", "net_spin_moment_mu_B": 1, "atoms": [{"atom": "H293", "bonds_angstrom": {"N97": 1.02}, "iao_charge": 0.29}, {"atom": "N105", "bonds_angstrom": {"N135": 1.397, "Ga114": 2.015, "Ga119": 2.029, "Ga90": 2.136}, "bond_angles_degrees": [99.9, 102.1, 102.7, 111.7, 119.2, 120.1], "iao_charge": -0.53, "iao_charge_in_the_clean_stack": -0.85}, {"atom": "N97", "bonds_angstrom": {"H293": 1.02, "Al106": 1.891, "Ga111": 1.932, "Ga82": 1.972}, "bond_angles_degrees": [103.1, 103.4, 109.7, 110.0, 114.6, 114.8], "iao_charge": -0.88, "iao_charge_in_the_clean_stack": -0.9}, {"atom": "N104", "bonds_angstrom": {"N135": 1.254, "Ga150": 2.077, "Ga149": 2.101}, "bond_angles_degrees": [113.1, 116.4, 119.4], "iao_charge": -0.33, "iao_charge_in_the_clean_stack": -0.85}, {"atom": "N135", "bonds_angstrom": {"N104": 1.254, "N105": 1.397}, "bond_angles_degrees": [122.4], "iao_charge": 0.05, "iao_charge_in_the_clean_stack": -0.83}, {"atom": "Ga89", "bonds_angstrom": {"N73": 1.906, "N75": 1.907, "N63": 1.91}, "bond_angles_degrees": [112.6, 114.3, 116.2], "iao_charge": 0.75, "iao_charge_in_the_clean_stack": 0.85}, {"atom": "Ga108", "bonds_angstrom": {"N96": 1.897, "N123": 1.902, "N103": 1.911}, "bond_angles_degrees": [109.1, 112.8, 116.5], "iao_charge": 0.76, "iao_charge_in_the_clean_stack": 0.85}, {"atom": "Ga118", "bonds_angstrom": {"N133": 1.878, "N102": 1.901, "N101": 1.902}, "bond_angles_degrees": [107.8, 111.8, 116.7], "iao_charge": 0.78, "iao_charge_in_the_clean_stack": 0.85}], "distances_across_the_defect_angstrom": {"N104–N135": 1.25, "N105–N135": 1.4, "N105–N104": 2.32, "N97–N135": 2.83, "N105–N97": 3.33, "N97–N104": 3.39}, "new_bonds_angstrom": {"N97–H293": 1.02, "N104–N135": 1.25, "N104–Ga149": 2.1, "N104–Ga150": 2.08, "N105–N135": 1.4}, "broken_bonds_angstrom": {"Ga89–N104": 4.73, "N104–Ga108": 4.05, "N104–Ga118": 3.52, "N135–Ga142": 4.03, "N135–Ga149": 2.84, "N135–Ga150": 2.91}, "largest_move_of_a_host_atom_angstrom": {"within 5 Å": 2.9, "beyond": 0.18}, "hirshfeld_spins": {"Ga108": 0.18, "Ga89": 0.17, "Ga118": 0.16, "N73": 0.05}, "hyperfine_couplings_MHz": [{"atom": "Ga108", "isotope": "Ga-69", "isotropic": 247.5, "principal_values": [207.7, 207.8, 326.9]}, {"atom": "Ga118", "isotope": "Ga-69", "isotropic": 213.3, "principal_values": [178.1, 178.5, 283.3]}, {"atom": "Ga89", "isotope": "Ga-69", "isotropic": 110.6, "principal_values": [71.1, 72.0, 188.7]}, {"atom": "N135", "isotope": "N-14", "isotropic": 25.9, "principal_values": [22.3, 24.1, 31.2]}], "localised_orbitals": [{"eV": 1.4, "spin": "down", "filling": 0.0, "share_on_the_near_atoms": 0.48, "largest_shares": {"Ga108": 0.16, "Ga89": 0.16, "Ga118": 0.16, "N135": 0.05}}, {"eV": 2.12, "spin": "up", "filling": 0.0, "share_on_the_near_atoms": 0.79, "largest_shares": {"N135": 0.29, "N104": 0.27, "N105": 0.06, "Ga142": 0.05}}, {"eV": 2.19, "spin": "down", "filling": 0.0, "share_on_the_near_atoms": 0.78, "largest_shares": {"N135": 0.28, "N104": 0.26, "N105": 0.06, "Ga142": 0.06}}], "included_correction_for_periodic_images_eV": 0.91}, {"charge": "+2", "net_spin_moment_mu_B": 0, "atoms": [{"atom": "H293", "bonds_angstrom": {"N97": 1.023}, "iao_charge": 0.29}, {"atom": "N105", "bonds_angstrom": {"N135": 1.398, "Ga114": 2.006, "Ga119": 2.026, "Ga90": 2.142}, "bond_angles_degrees": [101.4, 102.1, 102.9, 112.8, 117.3, 119.5], "iao_charge": -0.54, "iao_charge_in_the_clean_stack": -0.85}, {"atom": "N97", "bonds_angstrom": {"H293": 1.023, "Al106": 1.888, "Ga111": 1.933, "Ga82": 1.971}, "bond_angles_degrees": [102.6, 103.0, 109.3, 109.3, 115.0, 116.0], "iao_charge": -0.88, "iao_charge_in_the_clean_stack": -0.9}, {"atom": "N104", "bonds_angstrom": {"N135": 1.256, "Ga150": 2.047, "Ga149": 2.114}, "bond_angles_degrees": [112.9, 117.0, 119.1], "iao_charge": -0.33, "iao_charge_in_the_clean_stack": -0.85}, {"atom": "N135", "bonds_angstrom": {"N104": 1.256, "N105": 1.398}, "bond_angles_degrees": [122.6], "iao_charge": 0.05, "iao_charge_in_the_clean_stack": -0.83}, {"atom": "Ga89", "bonds_angstrom": {"N73": 1.954, "N63": 1.964, "N75": 1.968, "Ga108": 2.828}, "bond_angles_degrees": [73.9, 106.4, 107.7, 110.6, 122.2, 127.6], "iao_charge": 0.63, "iao_charge_in_the_clean_stack": 0.85}, {"atom": "Ga108", "bonds_angstrom": {"N123": 1.948, "N96": 1.952, "N103": 1.958, "Ga89": 2.828}, "bond_angles_degrees": [95.0, 95.3, 103.0, 108.3, 110.5, 142.5], "iao_charge": 0.67, "iao_charge_in_the_clean_stack": 0.85}, {"atom": "Ga118", "bonds_angstrom": {"N133": 1.921, "N101": 1.946, "N102": 1.956}, "bond_angles_degrees": [101.6, 107.5, 110.2], "iao_charge": 0.68, "iao_charge_in_the_clean_stack": 0.85}], "distances_across_the_defect_angstrom": {"N104–N135": 1.26, "N105–N135": 1.4, "N105–N104": 2.33, "N97–N135": 2.78, "N105–N97": 3.34, "N97–N104": 3.4}, "new_bonds_angstrom": {"N97–H293": 1.02, "N104–N135": 1.26, "N104–Ga149": 2.11, "N104–Ga150": 2.05, "N105–N135": 1.4}, "broken_bonds_angstrom": {"Ga89–N104": 4.57, "N104–Ga108": 3.97, "N104–Ga118": 3.49, "N135–Ga142": 3.95, "N135–Ga149": 2.85, "N135–Ga150": 2.88}, "largest_move_of_a_host_atom_angstrom": {"within 5 Å": 2.95, "beyond": 0.17}, "localised_orbitals": [{"eV": 2.47, "spin": "both", "filling": 0.0, "share_on_the_near_atoms": 0.77, "largest_shares": {"N135": 0.29, "N104": 0.26, "N105": 0.06, "Ga142": 0.06}}], "included_correction_for_periodic_images_eV": 0.4}, {"charge": "+1", "net_spin_moment_mu_B": 1, "atoms": [{"atom": "H293", "bonds_angstrom": {"N105": 1.018}, "iao_charge": 0.29}, {"atom": "N105", "bonds_angstrom": {"H293": 1.018, "Ga119": 1.954, "Ga114": 1.955, "Ga90": 1.961}, "bond_angles_degrees": [107.8, 108.0, 108.5, 110.4, 110.7, 111.3], "iao_charge": -0.82, "iao_charge_in_the_clean_stack": -0.85}, {"atom": "N97", "bonds_angstrom": {"Al106": 1.899, "Ga111": 1.943, "Ga82": 1.967}, "bond_angles_degrees": [113.5, 116.9, 118.1], "iao_charge": -0.63, "iao_charge_in_the_clean_stack": -0.9}, {"atom": "N104", "bonds_angstrom": {"Ga89": 1.924, "Ga108": 1.932, "Ga118": 1.933}, "bond_angles_degrees": [113.1, 113.9, 119.4], "iao_charge": -0.59, "iao_charge_in_the_clean_stack": -0.85}, {"atom": "N135", "bonds_angstrom": {"Ga149": 1.964, "Ga150": 1.97, "Ga142": 1.983}, "bond_angles_degrees": [114.3, 118.1, 126.6], "iao_charge": -0.59, "iao_charge_in_the_clean_stack": -0.83}], "distances_across_the_defect_angstrom": {"N105–N104": 3.45, "N105–N97": 3.47, "N97–N104": 3.66, "N105–N135": 3.73, "N97–N135": 3.88, "N104–N135": 4.05}, "new_bonds_angstrom": {"N105–H293": 1.02}, "largest_move_of_a_host_atom_angstrom": {"within 5 Å": 0.5, "beyond": 0.08}, "hirshfeld_spins": {"N97": -0.75, "N135": 0.75, "N104": 0.74}, "hyperfine_couplings_MHz": [{"atom": "N135", "isotope": "N-14", "isotropic": 32.8, "principal_values": [-6.0, -5.2, 109.5]}, {"atom": "N104", "isotope": "N-14", "isotropic": 30.5, "principal_values": [-8.0, -7.8, 107.4]}, {"atom": "N97", "isotope": "N-14", "isotropic": -28.5, "principal_values": [-105.4, 9.6, 10.4]}, {"atom": "N253", "isotope": "N-14", "isotropic": 30.2, "principal_values": [23.9, 24.1, 42.6]}], "localised_orbitals": [{"eV": 1.47, "spin": "down", "filling": 0.0, "share_on_the_near_atoms": 0.82, "largest_shares": {"N104": 0.63}}, {"eV": 1.56, "spin": "up", "filling": 0.0, "share_on_the_near_atoms": 0.83, "largest_shares": {"N97": 0.69}}, {"eV": 1.98, "spin": "down", "filling": 0.0, "share_on_the_near_atoms": 0.76, "largest_shares": {"N135": 0.63, "N253": 0.1}}], "included_correction_for_periodic_images_eV": 0.11}, {"charge": "0", "net_spin_moment_mu_B": 2, "atoms": [{"atom": "H293", "bonds_angstrom": {"N105": 1.024}, "iao_charge": 0.31}, {"atom": "N105", "bonds_angstrom": {"H293": 1.024, "Ga114": 1.944, "Ga119": 1.947, "Ga90": 1.954}, "bond_angles_degrees": [104.8, 105.5, 110.4, 110.8, 111.8, 113.2], "iao_charge": -0.83, "iao_charge_in_the_clean_stack": -0.85}, {"atom": "N97", "bonds_angstrom": {"Al106": 1.893, "Ga111": 1.936, "Ga82": 1.957}, "bond_angles_degrees": [113.2, 117.6, 118.4], "iao_charge": -0.63, "iao_charge_in_the_clean_stack": -0.9}, {"atom": "N104", "bonds_angstrom": {"Ga89": 1.871, "Ga108": 1.877, "Ga118": 1.879}, "bond_angles_degrees": [107.6, 108.4, 113.6], "iao_charge": -0.93, "iao_charge_in_the_clean_stack": -0.85}, {"atom": "N135", "bonds_angstrom": {"Ga149": 1.963, "Ga150": 1.964, "Ga142": 1.976}, "bond_angles_degrees": [114.3, 118.0, 127.1], "iao_charge": -0.58, "iao_charge_in_the_clean_stack": -0.83}], "distances_across_the_defect_angstrom": {"N105–N104": 3.25, "N97–N104": 3.47, "N105–N97": 3.48, "N105–N135": 3.74, "N104–N135": 3.86, "N97–N135": 3.9}, "new_bonds_angstrom": {"N105–H293": 1.02}, "largest_move_of_a_host_atom_angstrom": {"within 5 Å": 0.51, "beyond": 0.08}, "hirshfeld_spins": {"N135": 0.76, "N97": 0.74}, "hyperfine_couplings_MHz": [{"atom": "N135", "isotope": "N-14", "isotropic": 16.7, "principal_values": [-2.9, -2.8, 55.7]}, {"atom": "N97", "isotope": "N-14", "isotropic": 15.7, "principal_values": [-3.8, -3.4, 54.2]}, {"atom": "N253", "isotope": "N-14", "isotropic": 14.9, "principal_values": [12.0, 12.1, 20.6]}, {"atom": "Al106", "isotope": "Al-27", "isotropic": -14.8, "principal_values": [-15.7, -15.2, -13.5]}], "localised_orbitals": [{"eV": 0.25, "spin": "up", "filling": 1.0, "share_on_the_near_atoms": 0.44, "largest_shares": {"N104": 0.34, "N7": 0.08}}, {"eV": 0.33, "spin": "down", "filling": 1.0, "share_on_the_near_atoms": 0.42, "largest_shares": {"N104": 0.31, "N5": 0.06}}, {"eV": 2.0, "spin": "down", "filling": 0.0, "share_on_the_near_atoms": 0.81, "largest_shares": {"N97": 0.55, "N135": 0.11}}, {"eV": 2.43, "spin": "down", "filling": 0.0, "share_on_the_near_atoms": 0.78, "largest_shares": {"N135": 0.57, "N97": 0.13}}], "included_correction_for_periodic_images_eV": 0.0}, {"charge": "−1", "net_spin_moment_mu_B": 1, "atoms": [{"atom": "H293", "bonds_angstrom": {"N105": 1.027}, "iao_charge": 0.32}, {"atom": "N105", "bonds_angstrom": {"H293": 1.027, "Ga114": 1.939, "Ga119": 1.94, "Ga90": 1.949}, "bond_angles_degrees": [103.8, 109.5, 109.6, 110.2, 110.7, 112.6], "iao_charge": -0.83, "iao_charge_in_the_clean_stack": -0.85}, {"atom": "N97", "bonds_angstrom": {"Al106": 1.808, "Ga111": 1.865, "Ga82": 1.879}, "bond_angles_degrees": [109.4, 115.2, 115.6], "iao_charge": -0.99, "iao_charge_in_the_clean_stack": -0.9}, {"atom": "N104", "bonds_angstrom": {"Ga118": 1.857, "Ga89": 1.859, "Ga108": 1.864}, "bond_angles_degrees": [108.2, 110.1, 115.7], "iao_charge": -0.93, "iao_charge_in_the_clean_stack": -0.85}, {"atom": "N135", "bonds_angstrom": {"Ga150": 1.96, "Ga149": 1.961, "Ga142": 1.977}, "bond_angles_degrees": [114.4, 117.9, 127.3], "iao_charge": -0.58, "iao_charge_in_the_clean_stack": -0.83}], "distances_across_the_defect_angstrom": {"N105–N104": 3.28, "N105–N97": 3.35, "N97–N104": 3.43, "N105–N135": 3.73, "N97–N135": 3.77, "N104–N135": 3.9}, "new_bonds_angstrom": {"N105–H293": 1.03}, "largest_move_of_a_host_atom_angstrom": {"within 5 Å": 0.51, "beyond": 0.14}, "hirshfeld_spins": {"N135": 0.76}, "hyperfine_couplings_MHz": [{"atom": "N135", "isotope": "N-14", "isotropic": 34.0, "principal_values": [-5.6, -5.3, 113.0]}, {"atom": "Ga150", "isotope": "Ga-69", "isotropic": -106.0, "principal_values": [-112.4, -106.9, -98.6]}, {"atom": "Ga149", "isotope": "Ga-69", "isotropic": -104.0, "principal_values": [-106.7, -103.2, -102.1]}, {"atom": "Ga142", "isotope": "Ga-69", "isotropic": -97.2, "principal_values": [-102.8, -97.4, -91.6]}], "localised_orbitals": [{"eV": 0.69, "spin": "up", "filling": 1.0, "share_on_the_near_atoms": 0.58, "largest_shares": {"N97": 0.23, "N104": 0.22, "N5": 0.1}}, {"eV": 0.7, "spin": "down", "filling": 1.0, "share_on_the_near_atoms": 0.59, "largest_shares": {"N104": 0.24, "N97": 0.21, "N5": 0.08}}, {"eV": 1.07, "spin": "up", "filling": 1.0, "share_on_the_near_atoms": 0.79, "largest_shares": {"N97": 0.35, "N104": 0.3}}, {"eV": 1.11, "spin": "down", "filling": 1.0, "share_on_the_near_atoms": 0.79, "largest_shares": {"N97": 0.36, "N104": 0.29}}, {"eV": 2.7, "spin": "down", "filling": 0.0, "share_on_the_near_atoms": 0.78, "largest_shares": {"N135": 0.68}}], "included_correction_for_periodic_images_eV": 0.11, "near_atoms_angstrom": {"H293": [-0.31, 0.3, -0.23], "N105": [-1.01, 1.0, -0.51], "N104": [-0.13, -2.17, -0.54], "N97": [2.26, 0.29, -0.48], "N135": [0.38, -0.16, 2.75], "Ga119": [-2.76, 0.43, 0.12], "Ga114": [-0.51, 2.75, 0.15], "Ga90": [-0.96, 0.95, -2.46], "N75": [0.36, -0.31, -3.09], "Ga82": [2.12, 0.19, -2.35], "Ga89": [-0.07, -2.09, -2.4], "Ga118": [-1.84, -2.6, 0.02], "Al106": [2.58, 1.94, 0.2], "Ga149": [-0.08, -2.05, 2.57], "Ga150": [-1.09, 1.13, 2.89], "N134": [-2.73, 0.47, 2.1], "Ga108": [1.23, -3.31, 0.03], "N102": [-3.24, -1.34, -0.52], "Ga111": [3.4, -1.05, 0.13], "Ga142": [2.31, 0.2, 2.98]}}, {"charge": "−2", "net_spin_moment_mu_B": 0, "atoms": [{"atom": "H293", "bonds_angstrom": {"N105": 1.028}, "iao_charge": 0.33}, {"atom": "N105", "bonds_angstrom": {"H293": 1.028, "Ga90": 1.939, "Ga114": 1.943, "Ga119": 1.944}, "bond_angles_degrees": [106.0, 108.0, 108.3, 110.5, 111.1, 112.6], "iao_charge": -0.82, "iao_charge_in_the_clean_stack": -0.85}, {"atom": "N97", "bonds_angstrom": {"Al106": 1.806, "Ga111": 1.862, "Ga82": 1.862}, "bond_angles_degrees": [110.6, 115.7, 117.1], "iao_charge": -0.99, "iao_charge_in_the_clean_stack": -0.9}, {"atom": "N104", "bonds_angstrom": {"Ga89": 1.844, "Ga118": 1.853, "Ga108": 1.859}, "bond_angles_degrees": [109.8, 111.9, 115.1], "iao_charge": -0.93, "iao_charge_in_the_clean_stack": -0.85}, {"atom": "N135", "bonds_angstrom": {"Ga150": 1.847, "Ga142": 1.871, "Ga149": 1.879}, "bond_angles_degrees": [113.1, 116.5, 126.6], "iao_charge": -0.91, "iao_charge_in_the_clean_stack": -0.83}], "distances_across_the_defect_angstrom": {"N105–N104": 3.31, "N105–N97": 3.38, "N97–N104": 3.48, "N105–N135": 3.56, "N97–N135": 3.64, "N104–N135": 3.78}, "new_bonds_angstrom": {"N105–H293": 1.03}, "largest_move_of_a_host_atom_angstrom": {"within 5 Å": 0.33, "beyond": 0.2}, "localised_orbitals": [{"eV": 1.0, "spin": "both", "filling": 1.0, "share_on_the_near_atoms": 0.5, "largest_shares": {"N97": 0.18, "N104": 0.16, "N253": 0.11, "N135": 0.06}}, {"eV": 1.35, "spin": "both", "filling": 1.0, "share_on_the_near_atoms": 0.74, "largest_shares": {"N135": 0.31, "N104": 0.3, "N253": 0.07}}, {"eV": 1.47, "spin": "both", "filling": 1.0, "share_on_the_near_atoms": 0.78, "largest_shares": {"N97": 0.4, "N135": 0.16, "N104": 0.1}}], "included_correction_for_periodic_images_eV": 0.42}], "hydrogen's_vibrations_in_r²SCAN": {"charge": "−2", "stretches_with_only_that_bond's_atoms_moving_per_cm": [{"bond": "N105–H293", "length_angstrom": 1.03, "with_H": {"harmonic": 3285, "anharmonic_fundamental": 3110}, "with_D": {"harmonic": 2400, "anharmonic_fundamental": 2307}}], "harmonic_modes_of_its_H_with_all_other_atoms_held_per_cm": [969, 1024, 3177], "their_zero_point_energy_eV": {"H": 0.32, "D": 0.227}}, "higher_forms_with_the_passivant": {"charge +4": {"r²SCAN": [{"eV_higher": 0.26, "net_spin_moment_mu_B": 0, "new_bonds_angstrom": {"Ga89–N135": 2.06, "N97–H293": 1.02, "N104–N105": 1.35, "N104–N135": 1.34, "Ga108–N135": 2.29, "Ga118–N135": 2.12}, "broken_bonds_angstrom": {"Ga89–N104": 3.06, "N104–Ga108": 3.21, "N104–Ga118": 2.75, "N135–Ga142": 5.09, "N135–Ga149": 3.27, "N135–Ga150": 4.87}}, {"eV_higher": 2.06, "net_spin_moment_mu_B": 0, "new_bonds_angstrom": {"N104–N135": 1.27, "N104–Ga149": 2.06, "N104–Ga150": 2.11, "N105–N135": 1.41, "N121–H293": 1.04}, "broken_bonds_angstrom": {"Ga89–N104": 4.89, "N104–Ga108": 4.12, "N104–Ga118": 3.55, "N121–Ga137": 2.57, "N135–Ga142": 4.19, "N135–Ga149": 2.8, "N135–Ga150": 2.95}}, {"eV_higher": 2.2, "net_spin_moment_mu_B": 0, "new_bonds_angstrom": {"N75–H293": 1.02, "N104–N135": 1.26, "N104–Ga149": 2.06, "N104–Ga150": 2.11, "N105–N135": 1.44}, "broken_bonds_angstrom": {"Ga60–N75": 2.87, "Ga89–N104": 4.95, "N104–Ga108": 4.13, "N104–Ga118": 3.55, "N135–Ga142": 4.09, "N135–Ga149": 2.8, "N135–Ga150": 2.95}}, {"eV_higher": 2.71, "net_spin_moment_mu_B": 0, "new_bonds_angstrom": {"N104–N135": 1.27, "N104–Ga149": 2.03, "N104–Ga150": 2.06, "N105–N135": 1.41, "N123–H293": 1.03}, "broken_bonds_angstrom": {"Ga89–N104": 4.94, "N104–Ga108": 4.25, "N104–Ga118": 3.58, "N123–Ga148": 2.8, "N135–Ga142": 4.1, "N135–Ga149": 2.77, "N135–Ga150": 2.93}}]}, "charge +1": {"HSE06": [{"eV_higher": 0.03, "net_spin_moment_mu_B": 3, "new_bonds_angstrom": {"N97–H293": 1.02}}, {"eV_higher": 1.17, "net_spin_moment_mu_B": 1, "new_bonds_angstrom": {"N97–H293": 1.04, "N104–N135": 1.38, "N104–Ga149": 2.0, "N104–Ga150": 1.98, "N105–N135": 1.46}, "broken_bonds_angstrom": {"Ga89–N104": 4.71, "N104–Ga108": 3.98, "N104–Ga118": 3.68, "N135–Ga142": 3.55, "N135–Ga149": 2.73, "N135–Ga150": 2.84}}]}, "charge 0": {"r²SCAN": [{"eV_higher": 0.28, "net_spin_moment_mu_B": 2, "new_bonds_angstrom": {"N135–H293": 1.03}}, {"eV_higher": 0.6, "net_spin_moment_mu_B": 0, "new_bonds_angstrom": {"N97–H293": 1.03}}, {"eV_higher": 0.63, "net_spin_moment_mu_B": 0, "new_bonds_angstrom": {"N105–H293": 1.03}}, {"eV_higher": 0.67, "net_spin_moment_mu_B": 0, "new_bonds_angstrom": {"N104–H293": 1.03}}, {"eV_higher": 0.88, "net_spin_moment_mu_B": 0, "new_bonds_angstrom": {"N135–H293": 1.03}}, {"eV_higher": 2.99, "net_spin_moment_mu_B": 0, "new_bonds_angstrom": {"Ga89–Ga108": 2.76, "N97–H293": 1.09, "N104–N135": 1.63, "N104–Ga142": 2.15, "N104–Ga149": 1.96, "N104–Ga150": 1.97, "N105–N135": 1.55}, "broken_bonds_angstrom": {"Ga89–N104": 4.84, "N104–Ga108": 3.98, "N104–Ga118": 3.75, "N135–Ga142": 3.32, "N135–Ga149": 2.67, "N135–Ga150": 2.88}}]}, "charge −1": {"r²SCAN": [{"eV_higher": 0.04, "net_spin_moment_mu_B": 1, "new_bonds_angstrom": {"N104–H293": 1.03}}, {"eV_higher": 0.29, "net_spin_moment_mu_B": 1, "new_bonds_angstrom": {"N135–H293": 1.03}}]}, "charge −2": {"r²SCAN": [{"eV_higher": 0.05, "net_spin_moment_mu_B": 0, "new_bonds_angstrom": {"N97–H293": 1.03}}, {"eV_higher": 0.37, "net_spin_moment_mu_B": 0, "new_bonds_angstrom": {"N135–H293": 1.04}}]}}, "run_times": ["r²SCAN relaxation in our DFT code, 87 runs (291 to 293 atoms): 58 to 1,696 s each on 16 vCPUs (AMD EPYC, AMD EPYC 9755, Intel Xeon, Intel Xeon 6975P-C, Intel Xeon Platinum 8259CL).", "search of the defect's forms with the learned potential PET-MAD, 6 runs (291 to 293 atoms): 213 to 677 s each on 16 vCPUs (AMD EPYC, Intel Xeon).", "r²SCAN single point with a search for lower states in our DFT code, 13 runs (291 to 293 atoms): 136 to 737 s each on 16 vCPUs (AMD EPYC, Intel Xeon).", "r²SCAN rough single points on the proposed forms in our DFT code, 18 runs (291 to 293 atoms): 68 to 424 s each on 16 vCPUs (AMD EPYC, AMD EPYC 9755, Intel Xeon, Intel Xeon Platinum 8488C).", "relaxations with a learned potential, and not DFT, 26 runs (291 to 293 atoms): 5 to 17 s each on one shared H100.", "HSE06 relaxation in our DFT code, 7 runs (291 to 292 atoms): 329 to 1,383 s each on 16 vCPUs (AMD EPYC, Intel Xeon).", "HSE06 single point with a search for lower states in our DFT code, 4 runs (292 to 293 atoms): 33 to 58 s each on one H200.", "HSE06 relaxation in our DFT code, 8 runs (291 atoms): 533 to 1,087 s each on 32 vCPUs (AMD EPYC, Intel Xeon).", "HSE06 single point with a search for lower states in our DFT code, 9 runs (291 atoms): 725 to 5,133 s each on 32 vCPUs (AMD EPYC, Intel Xeon).", "HISS single point with a search for lower states in our DFT code, 8 runs (291 atoms): 808 to 2,241 s each on 32 vCPUs (AMD EPYC, Intel Xeon).", "HISS single point with a search for lower states in our DFT code (292 atoms): 59 s on one H200.", "TASK single point with a search for lower states in our DFT code, 9 runs (291 to 292 atoms): 134 to 1,354 s each on 16 vCPUs (AMD EPYC, Intel Xeon).", "r²SCAN relaxation in our DFT code, 40 runs (292 atoms): 12 to 37 s each on one H100.", "r²SCAN single point with a search for lower states in our DFT code, 7 runs (292 atoms): 12 to 28 s each on one H100.", "HSE06 relaxation in our DFT code, 10 runs (292 atoms): 20 to 54 s each on one H100.", "HSE06 single point with a search for lower states in our DFT code, 7 runs (292 atoms): 42 to 95 s each on one H100.", "HISS single point with a search for lower states in our DFT code, 7 runs (292 atoms): 50 to 102 s each on one H100.", "TASK single point with a search for lower states in our DFT code, 7 runs (292 atoms): 13 to 25 s each on one H100.", "r²SCAN displacements of hydrogen in our DFT code (292 atoms): 641 s on 16 vCPUs (Intel Xeon 6975P-C).", "HSE06 relaxation in our DFT code, 5 runs (293 atoms): 14 to 27 s each on one H200."]}